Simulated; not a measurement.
{"formula": "Rh2FeAl", "space_group": "P4/mmm", "property": "relaxed structure and formation energy", "method": {"name": "r²SCAN", "program": "dft", "known_error": "On magnetic metals in our tests, it missed measured formation enthalpies by 0.08 eV per atom and volumes by 2% on average. Its competing phases and elements may have used any of our builds. Put on one zero, their energies agreed within 0.13 meV per atom in nine of ten, but about one magnetic run in fifty ended in another state."}, "notes": ["A learned potential took the relaxation's first steps, and DFT finished it. No distortion of lower symmetry was looked for, except any that an order of spins or orbitals brings, so the crystal may be unstable against one.", "The hull is built from a list of measured and predicted phases of these elements, in the same method. Most of those were relaxed by a learned potential and then loosely by DFT, which in a few left the potential's cell as it was.", "In our tests the cohesive energies of 22 transition metals missed by 0.4 eV per atom on average, and a compound carries its elements' errors in proportion.", "The states at the Fermi level are averaged over about 0.1 eV.", "The formation energy is relative to fcc Rh, ferromagnetic bcc Fe and fcc Al.", "r²SCAN puts the magnetic metals Cr, Fe and Co too low in energy beside many of their compounds, so one that has been made can seem unstable, most of all where that element is among its competing phases. In our tests, the formation energies of CoSb, Co₂P, Zr₂Co, HfCo₂, FeGe, FeSi and Cr₃Si lay about 0.1 to 0.2 eV per atom above measured ones, but those of Pt's alloys with Cr or Fe (CrPt₃, FePt, FePt₃ and Fe₃Pt) lay about as far below.", "r²SCAN can give a metal moments that are too large, or that the real one lacks, and can choose the wrong order."], "values": {"formation_energy_eV_per_atom": -0.701, "energy_above_hull_meV_per_atom": 20, "cohesive_energy_eV_per_atom": 5.49, "band_gap_eV": 0.0, "states_at_fermi_level_per_eV_per_atom": 0.38, "unenhanced_sommerfeld_coefficient_mJ_per_K2_per_mol_of_atoms": 0.9, "density_g_per_cm3": 9.01, "volume_Å3_per_atom": 13.31, "magnetic_order": "ferromagnetic", "kind_of_order_is_decided_in_this_method": true, "net_moment_μB_per_formula_unit": 4.47, "dimensions_of_bonding": 3, "is_polar": false, "nearest_neighbours_Å": {"Rh–Al": 2.58, "Rh–Fe": 2.59}, "neighbours": {"Rh": "4 Al at 2.58 Å, 4 Fe at 2.59 Å and 6 Rh (1 at 2.96, 4 at 2.99 and 1 at 3.01 Å)", "Fe": "8 Rh at 2.59 Å, 2 Al at 2.98 Å and 4 Fe at 2.99 Å", "Al": "8 Rh at 2.58 Å, 2 Fe at 2.98 Å and 4 Al at 2.99 Å"}, "lowest_mixture_of_other_formulas": [{"formula": "FeRh4Al3", "space_group": "Im-3m", "share_of_atoms": 0.667, "formation_energy_eV_per_atom": -0.949, "structure_is_from": "our own calculations"}, {"formula": "FeRh", "space_group": "Pm-3m", "share_of_atoms": 0.333, "formation_energy_eV_per_atom": -0.235, "structure_is_from": "the Materials Project"}], "energy_above_that_mixture_meV_per_atom": 11}, "structure": {"cell": {"a": 2.987, "c": 5.965}, "sites": [["Rh", "2g", 0, 0, 0.2521], ["Fe", "1c", 0.5, 0.5, 0], ["Al", "1d", 0.5, 0.5, 0.5]], "relaxed_in": "r²SCAN", "before_relaxation": {"source": "a calculated one from the Open Quantum Materials Database", "space_group": "P4/mmm", "cell": {"a": 2.994, "c": 6.044}, "sites": [["Rh", "2g", 0, 0, 0.2535], ["Fe", "1c", 0.5, 0.5, 0], ["Al", "1d", 0.5, 0.5, 0.5]]}}, "notes_on_the_results": {"notes": ["The crystal lies 20 meV per atom above another structure of this formula, one from the Materials Project in space group Fm-3m. That structure has a formation energy of −0.721 eV per atom and 13.3 Å³ per atom, and is listed with 4 atoms in its primitive cell. On its own mesh of k-points, that structure's gap is zero in r²SCAN."]}, "run_times": {"relaxation_and_ground_state": ["The learned potential PET-OMat, first guess at the structure, which DFT may not use (4 atoms): 7 s on 4 vCPUs (AMD EPYC).", "r²SCAN single point, 10 runs: from 3 s (4 atoms, 576 k-points, light settings) to 19 s (16 atoms, 144 k-points, spin-polarised, light settings) on 4 vCPUs, summing to 81 s.", "r²SCAN single point, 3 runs (spin-polarised): from 6 s (16 atoms, 144 k-points, light settings) to 18 s (16 atoms, 968 k-points) on 16 vCPUs, summing to 40 s.", "r²SCAN relaxation (4 atoms, 648 k-points, spin-polarised, 6 steps): 16 s on 4 vCPUs (Intel Xeon).", "r²SCAN relaxation, 4 runs (spin-polarised): from 10 s (8 atoms, 392 k-points, 5 steps) to 19 s (8 atoms, 400 k-points, 7 steps) on 16 vCPUs, summing to 55 s.", "r²SCAN single point with band energies (4 atoms, 3,872 k-points, bands at 364 k-points, spin-polarised): 15 s on 16 vCPUs (Intel Xeon).", "Together these used 36 vCPU-minutes."]}}